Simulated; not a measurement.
{"formula": "Sn2SbSe6", "space_group": "C2/m", "property": "Bader charges", "method": {"name": "r²SCAN+rVV10, with Bader's analysis of the density", "program": "our DFT code", "known_error": "In our tests on over 100 crystals, our DFT code's and VASP's mean charges of an element differed by 0.01 e in the median, and by about 0.3 e at most, in perchlorates, where our DFT code's match a calculation with all the electrons."}, "notes": ["Sites are numbered by element in the order of the structure's list, and are given only where an element's atoms differ by 0.05 e or more.", "A Bader charge is not an oxidation state: in a salt it's usually smaller, and in an alloy it also counts how the atoms share the space.", "Our own script averages the atoms' charges, and gives any maximum of the density on a bond between two like atoms of a non-metal or metalloid to those atoms.", "Electrons between the atoms, as in an electride, count as an atom's unless the density has a maximum there.", "The values leave out spin–orbit coupling."], "values": {"mean_charges_e": {"Sn": 1.35, "Sb": 1.12, "Se": -0.64}, "charges_of_unlike_sites_e": {"Se1": -0.65, "Se2": -0.68, "Se3": -0.59}, "mean_basin_volumes_Å3": {"Sn": 16.7, "Sb": 19.6, "Se": 30.9}}, "structure": {"cell": {"a": 16.845, "b": 3.814, "c": 7.611, "beta": 102.84}, "sites": [["Sn", "4i", 0.3325, 0, 0.6647], ["Sb", "2a", 0, 0, 0], ["Se", "4i", 0.1689, 0, 0.0827], ["Se", "4i", 0.1675, 0, 0.5884], ["Se", "4i", 0.499, 0, 0.7365]], "relaxed_in": "r²SCAN+rVV10", "starting_structure": "a calculated one from the Alexandria database"}, "ground_state": {"method": "r²SCAN+rVV10", "program": "our DFT code", "energy_above_hull_meV_per_atom": 21, "magnetic_order": "none"}, "run_times": {"this_property": ["Our DFT code, r²SCAN+rVV10 single point with Bader charges (9 atoms, 392 k-points): 22 s on 16 vCPUs (AMD EPYC)."]}}